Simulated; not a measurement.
{"material": "amorphous La₄₅Hf₂₇Si₂₀Al₈ oxide", "family": "amorphous high-κ oxides", "design": {"base": "La", "second": "Si", "second_percent": 20, "third": "Al", "third_percent": 8, "fourth": "Hf", "fourth_percent": 27, "nitrogen": 0}, "nominal_atomic_percent": {"Al": 2.93, "Hf": 9.87, "La": 16.45, "O": 63.44, "Si": 7.31}, "method": "One cell of this glass, which learned potentials quenched from the melt and DFT then relaxed. One cell's values scatter about the glass's. Springs kept the hot anions from pairing. So fast a quench leaves more disorder than a real glass has, and the composition may really crystallise or unmix. VASP then calculated the cells in r²SCAN+rVV10 at one k-point, without spin. A cell counts as relaxed if no force is over 0.15 eV/Å. A learned potential proposes how the ions follow a strain or a field, and directions in which it slides are pinned. That can leave one cell's modulus a fifth too high. The moduli are Voigt's averages, an upper bound. Neighbours are counted within 1.32 times the cation's usual distance to its three nearest anions, and their means are over the cations. The mean bond length averages each kind of bond's median. The formation energy is from the elements' crystals and molecules, whose runs had their own cutoff and k-meshes, with no correction. The electrons' responses are plain r²SCAN's. The spectrum is of independent electrons on a finer mesh, with the empty bands raised by HSE06's shift. Tauc's line is fitted where α is 30,000 to 200,000 per cm, and no gap is given where it ends well below the cells' lowest transitions. The index is at 633 nm, from ε∞ in a finite field, with that spectrum's dispersion.", "check_against_measurements": {"summary": "Against measurements on dense films and bulk glasses of oxides and oxynitrides, this method's mean error, and its root-mean-square error in a change, were: density 1% low and 5% (45 cases); Young's modulus 18% low and 21% (29 cases); index 1% high and 3% (34 cases); dielectric constant κ 3% low and 37% (76 cases); Tauc gap 13% low and 23% (31 cases, and 1 with no value). Over amorphous materials of all sorts, they were 1% high and 2% for 50 bond lengths, and 1% high and 13% for 53 coordination numbers. No formation energy or thermal conductivity was compared.", "properties": {"density": {"bar": "met", "least_change_taken_as_resolved": "12%"}, "Young's modulus": {"bar": "missed, with an error in a change of 21% (23% among films), against a bar of 11% and 64% for predicting no change", "least_change_taken_as_resolved": "26%"}, "refractive index": {"bar": "missed, with an error in a change of 4.1% among films, against a bar of 3.5% and 19% for predicting no change", "least_change_taken_as_resolved": "7%"}, "dielectric constant κ": {"bar": "missed, with an error in a change of 37% (45% among films), against a bar of 15% and 90% for predicting no change", "least_change_taken_as_resolved": "57%"}, "Tauc gap": {"bar": "missed, with an error in a change of 23%, against a bar of 9% and 39% for predicting no change", "least_change_taken_as_resolved": "26%"}, "mean bond length": {"bar": "missed, with an error in a change of 2.7% among films, against a bar of 2% and 22% for predicting no change", "least_change_taken_as_resolved": "4%"}, "mean coordination number": {"bar": "missed, with an error in a change of 13% (15% among films), against a bar of 10% and 69% for predicting no change", "least_change_taken_as_resolved": "17%"}}}, "known_limit": "In the comparison with measurements, five of nine films with much La or Zr had a calculated κ of 1.6 to 1.8 times the measured one, though two of LaLuO₃ had a third too little. So a rise in κ that comes from adding either may not be real.", "atoms_in_the_cell": {"Al": 3, "Hf": 10, "La": 15, "O": 61, "Si": 7}, "density_g_per_cm3": 6.245, "youngs_modulus_gpa": 84.908, "mean_coordination": 6.029, "mean_bond_length_angstrom": 2.249, "formation_energy_ev_per_atom": -3.575, "bulk_modulus_gpa": 87.735, "shear_modulus_gpa": 31.713, "failures": [], "structure_from_the_learned_potential": {"cubic_cell_side_angstrom": 11.074, "positions_angstrom": {"Al": [[8.217, 3.925, 3.155], [0.915, 7.575, 5.359], [0.156, 4.525, 9.861]], "Hf": [[0.472, 3.827, 3.376], [10.932, 9.934, 10.889], [5.223, 7.945, 8.232], [2.866, 10.806, 8.628], [3.431, 5.628, 5.239], [0.633, 10.635, 6.338], [3.162, 3.705, 8.744], [4.549, 5.773, 10.557], [8.987, 6.764, 4.63], [5.524, 1.639, 10.31]], "La": [[1.378, 7.369, 8.715], [2.83, 2.156, 5.514], [9.333, 9.882, 3.359], [4.861, 4.082, 2.586], [6.108, 7.636, 2.513], [2.162, 2.034, 0.572], [9.784, 6.553, 1.144], [9.522, 2.139, 1.069], [7.536, 4.527, 10.208], [7.721, 10.037, 6.659], [6.621, 5.242, 6.388], [3.795, 9.21, 5.507], [4.806, 10.928, 2.219], [10.604, 1.836, 8.59], [2.259, 6.715, 2.228]], "O": [[1.223, 8.712, 6.627], [8.747, 6.515, 9.928], [3.779, 8.618, 1.489], [0.25, 0.849, 10.803], [1.535, 10.664, 4.491], [7.683, 5.22, 4.181], [3.33, 8.843, 8.273], [3.416, 1.643, 9.22], [0.813, 1.505, 6.767], [9.003, 10.848, 0.217], [9.824, 3.515, 10.167], [7.667, 7.66, 5.688], [3.687, 10.49, 10.565], [0.065, 4.556, 8.06], [2.975, 5.676, 9.163], [4.919, 1.391, 4.209], [8.479, 4.466, 1.497], [7.727, 8.569, 0.015], [9.692, 3.054, 3.424], [6.27, 10.876, 10.902], [2.341, 0.007, 1.99], [4.431, 6.306, 3.407], [7.211, 10.04, 2.044], [7.347, 8.451, 8.535], [5.153, 9.307, 3.779], [5.972, 5.693, 0.893], [9.749, 5.588, 6.097], [1.667, 1.994, 3.459], [1.793, 8.74, 10.713], [6.766, 2.401, 5.937], [0.484, 3.34, 1.403], [8.515, 1.177, 7.643], [4.429, 7.866, 10.276], [5.883, 6.102, 8.871], [8.455, 7.596, 2.847], [1.474, 3.336, 9.752], [1.239, 6.105, 6.336], [10.821, 0.402, 2.588], [2.401, 7.417, 4.469], [3.321, 5.124, 0.956], [6.009, 1.505, 8.319], [0.505, 3.755, 5.469], [0.895, 10.583, 8.575], [0.428, 6.073, 10.572], [10.641, 8.846, 1.398], [3.127, 4.052, 6.817], [9.886, 8.827, 9.515], [2.507, 4.535, 3.756], [7.214, 2.368, 10.917], [7.39, 0.261, 4.558], [3.031, 0.074, 6.693], [4.859, 3.789, 9.895], [10.564, 8.027, 4.52], [4.516, 1.98, 1.036], [0.039, 5.756, 2.97], [6.951, 2.667, 3.281], [9.887, 10.387, 5.765], [7.565, 3.695, 7.941], [4.985, 4.39, 5.034], [4.567, 6.885, 6.534], [5.544, 9.495, 6.999]], "Si": [[1.27, 0.431, 3.116], [7.237, 2.167, 7.51], [8.421, 8.056, 9.668], [0.084, 4.906, 6.488], [7.558, 10.148, 0.47], [6.531, 1.619, 4.5], [3.405, 8.959, 11.027]]}}, "structure_relaxed_by_dft": {"cubic_cell_side_angstrom": 11.085, "positions_angstrom": {"Al": [[8.224, 4.005, 3.186], [0.985, 7.622, 5.555], [0.091, 4.48, 9.691]], "Hf": [[0.468, 3.811, 3.456], [10.865, 9.938, 10.787], [5.391, 8.009, 8.412], [2.858, 10.861, 8.761], [3.724, 5.539, 5.426], [0.673, 10.708, 6.331], [3.225, 3.673, 8.781], [4.491, 5.791, 10.724], [9.354, 6.762, 4.329], [5.45, 1.76, 10.475]], "La": [[1.618, 7.408, 8.729], [2.802, 2.151, 5.488], [9.292, 9.743, 3.052], [4.845, 3.997, 2.639], [6.357, 7.42, 2.908], [2.052, 2.111, 0.608], [10.11, 6.28, 1.012], [9.441, 2.165, 1.077], [7.497, 4.604, 10.28], [7.802, 10.063, 6.35], [6.995, 5.5, 6.534], [3.883, 9.258, 5.742], [4.8, 10.794, 2.247], [10.513, 1.816, 8.527], [2.375, 6.778, 2.568]], "O": [[1.398, 8.842, 6.698], [8.645, 6.725, 10.237], [3.508, 8.623, 1.559], [0.083, 0.881, 10.836], [1.708, 10.766, 4.531], [7.728, 5.412, 4.095], [3.525, 8.979, 8.295], [3.361, 1.66, 9.453], [0.782, 1.581, 6.676], [8.904, 10.628, 0.401], [9.795, 3.556, 10.256], [7.992, 8.14, 4.889], [3.819, 10.488, 10.659], [10.726, 4.3, 7.991], [3.047, 5.612, 9.188], [4.892, 1.416, 4.13], [8.519, 4.463, 1.509], [7.246, 9.012, 10.067], [9.691, 3.085, 3.45], [6.243, 0.061, 0.153], [2.342, 0.068, 1.955], [4.46, 6.212, 3.543], [7.01, 9.335, 1.686], [7.706, 7.828, 7.909], [5.076, 9.205, 3.856], [5.914, 5.603, 1.045], [9.455, 5.627, 6.086], [1.58, 2.016, 3.424], [1.755, 9.019, 10.534], [6.792, 1.789, 5.985], [0.444, 3.58, 1.422], [8.394, 1.054, 7.882], [4.237, 7.835, 10.355], [5.935, 6.185, 9.165], [8.784, 7.392, 2.514], [1.44, 3.358, 9.635], [0.79, 6.273, 6.684], [10.837, 0.314, 2.629], [2.535, 7.256, 4.862], [3.205, 5.215, 1.093], [5.844, 1.619, 8.466], [0.388, 3.947, 5.486], [0.86, 10.748, 8.555], [0.413, 6.087, 10.2], [10.778, 8.734, 1.223], [3.174, 4.027, 6.845], [9.838, 8.912, 9.34], [2.638, 4.397, 4.003], [7.19, 2.485, 11.03], [7.332, 0.184, 4.0], [3.089, 0.19, 6.842], [4.849, 3.829, 10.035], [10.836, 8.132, 4.48], [4.395, 2.063, 1.151], [11.044, 5.783, 3.24], [6.952, 2.786, 3.395], [9.963, 10.493, 5.685], [7.483, 3.623, 7.839], [5.355, 4.477, 5.287], [4.772, 6.925, 6.726], [5.758, 9.528, 7.142]], "Si": [[1.285, 0.411, 3.121], [7.127, 2.047, 7.584], [8.432, 8.05, 9.353], [10.876, 4.967, 6.546], [7.383, 10.032, 0.277], [6.524, 1.537, 4.39], [3.316, 9.012, 0.009]]}}, "run_times": ["melt and quench on the learned potential PET-MAD-S 1.6 (with VASP's single points, to correct its pressure), 6 runs (96 to 104 atoms): 7,924 to 13,511 s each on 4 vCPUs (AMD EPYC).", "r²SCAN+rVV10 relaxation in VASP, 6 runs (96 to 104 atoms): 446 to 2,473 s each on 16 vCPUs (AMD EPYC, Intel Xeon).", "r²SCAN response to a field in VASP, 4 runs (101 to 104 atoms): 1,740 to 4,808 s each on 16 vCPUs (AMD EPYC, Intel Xeon).", "r²SCAN+rVV10 force constants in VASP, 4 runs (101 to 104 atoms): 623 to 1,380 s each on 16 vCPUs (AMD EPYC, Intel Xeon).", "r²SCAN+rVV10 elastic constants in VASP, 6 runs (96 to 104 atoms): 1,791 to 3,587 s each on 16 vCPUs (AMD EPYC, Intel Xeon).", "HSE06 levels in VASP, 4 runs (101 to 104 atoms): 437 to 583 s each on 16 vCPUs (AMD EPYC).", "r²SCAN optical spectrum in VASP, 4 runs (101 to 104 atoms): 640 to 1,254 s each on 16 vCPUs (AMD EPYC, Intel Xeon).", "r²SCAN response to a field in VASP (again, by damped steps, as the Born charges had missed their sum rule) (101 atoms): 2,585 s on 16 vCPUs (Intel Xeon)."]}